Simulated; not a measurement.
{"material": "amorphous Al₀.₉Si₀.₁O₁.₃₃N₀.₁₅ on 4H-SiC", "family": "amorphous insulators on GaN and silicon carbide", "design": {"channel": "4H-SiC", "host": "Al", "guest": "Si", "share": 0.1, "nitrogen": 0.1}, "what": "one periodic stack of amorphous Al₀.₉Si₀.₁O₁.₃₃N₀.₁₅ and 4H-SiC(0001), with two interfaces", "formula": "Al42C120H24N8O73Si125", "method": "Quenched from the melt with the learned potential PET-MAD, and partly relaxed in r²SCAN with the channel's inner planes held. The barriers use this stack's line-up, HSE06 edges for the channel, and dielectric-dependent PBE0 edges for the vibrating glass. The channel is two mirrored halves, whose backs are capped with hydrogen and face each other across a gap.", "check_against_measurements": {"summary": "Barriers for holes were compared with 18 photoemission values from three groups, mostly of simple oxides on GaN. A change of insulator within one group's values was 0.63 eV off, against 1.03 eV for predicting no change, but among the metal oxides alone it was hardly better than predicting no change. Barriers for electrons failed the same check (1.6 eV off, no better than no change), and oxynitrides, the interface's own dipole and the other properties are unchecked.", "properties": {"barrier for holes": {"bar": "missed, with an error in a change of 0.63 eV, where 0.5 was allowed and predicting no change gives 1.03", "least_change_taken_as_resolved": "0.65 eV"}}, "failed": {"barrier for electrons": "an error in a change of 1.63 eV, against a bar of 0.50 and 1.60 for predicting no change"}}, "caveats": ["The hybrid's gaps of these glasses can miss those of real films by about 2 eV either way. Silica's is 9.9 eV against a measured 8.9 (Afanas'ev and Stesmans, 2000), and MgO's barriers on GaN are 2.3 eV for holes and 0.1 for electrons, against a measured 1.2 and 2.8 (Supardan and colleagues, 2019)."], "caution": "Some of these results are doubtful; see the notes after them.", "against_photoemission": "This very pair wasn't compared. In the check's Al₂O₃ on 4H-SiC, the insulator's conduction edge over the channel's valence edge is 0.82 eV below one group's measured value, and the barrier for holes is 0.71 eV above one group's measured value. Nitrogen moves the valence edge, and this design may miss by another amount.", "quench_ps": 13.8, "barriers_ev": {"electrons": 1.333, "holes": 2.112}, "r2scan_gap_at_one_k_point_ev": 2.967, "largest_force_left_ev_angstrom": 0.116, "structure_from_learned_potential": {"lattice_angstrom": [[9.228, 5.328, 0.0], [-9.228, 5.328, 0.0], [0.0, 0.0, 44.981]], "sites_fractional": [["Si", 0.9994, 0.5022, 0.6076], ["Si", 0.1706, 0.8343, 0.6074], ["Si", 0.0035, 0.0065, 0.6098], ["Si", 0.1671, 0.3369, 0.6086], ["Si", 0.3321, 0.6675, 0.6092], ["Si", 0.3361, 0.1734, 0.6088], ["Si", 0.499, 0.5058, 0.6112], ["Si", 0.6717, 0.8364, 0.6104], ["Si", 0.502, 0.0018, 0.6101], ["Si", 0.6681, 0.3396, 0.609], ["Si", 0.8402, 0.672, 0.6115], ["Si", 0.8309, 0.1704, 0.6106], ["C", 0.1679, 0.6671, 0.594], ["C", 0.3366, 0.0045, 0.596], ["C", 0.1676, 0.1697, 0.5954], ["C", 0.3331, 0.5033, 0.5953], ["C", 0.5023, 0.8345, 0.5964], ["C", 0.5005, 0.3388, 0.5952], ["C", 0.6712, 0.6699, 0.5971], ["C", 0.836, 0.0051, 0.5964], ["C", 0.666, 0.1685, 0.5956], ["C", 0.8357, 0.5061, 0.5948], ["C", 0.0034, 0.839, 0.5961], ["C", 0.9987, 0.3339, 0.5957], ["Si", 0.1668, 0.6662, 0.5526], ["Si", 0.3346, 0.0012, 0.5534], ["Si", 0.1666, 0.1669, 0.5531], ["Si", 0.3335, 0.5007, 0.5533], ["Si", 0.5006, 0.8333, 0.5537], ["Si", 0.5001, 0.3346, 0.5535], ["Si", 0.6676, 0.6668, 0.5542], ["Si", 0.8337, 0.001, 0.5537], ["Si", 0.6663, 0.1666, 0.5536], ["Si", 0.8333, 0.5017, 0.5532], ["Si", 1.0, 0.8341, 0.5535], ["Si", 0.9993, 0.333, 0.5533], ["C", 0.1667, 0.5, 0.5394], ["C", 0.3333, 0.8333, 0.5394], ["C", 0.1667, 1.0, 0.5394], ["C", 0.3333, 0.3333, 0.5394], ["C", 0.5, 0.6667, 0.5394], ["C", 0.5, 0.1667, 0.5394], ["C", 0.6667, 0.5, 0.5394], ["C", 0.8333, 0.8333, 0.5394], ["C", 0.6667, 1.0, 0.5394], ["C", 0.8333, 0.3333, 0.5394], ["C", 0.0, 0.6667, 0.5394], ["C", 0.0, 0.1667, 0.5394], ["Si", 0.1667, 0.5, 0.4973], ["Si", 0.3333, 0.8333, 0.4973], ["Si", 0.1667, 1.0, 0.4973], ["Si", 0.3333, 0.3333, 0.4973], ["Si", 0.5, 0.6667, 0.4973], ["Si", 0.5, 0.1667, 0.4973], ["Si", 0.6667, 0.5, 0.4973], ["Si", 0.8333, 0.8333, 0.4973], ["Si", 0.6667, 1.0, 0.4973], ["Si", 0.8333, 0.3333, 0.4973], ["Si", 0.0, 0.6667, 0.4973], ["Si", 0.0, 0.1667, 0.4973], ["C", 0.1667, 0.6667, 0.4833], ["C", 0.3333, 0.0, 0.4833], ["C", 0.1667, 0.1667, 0.4833], ["C", 0.3333, 0.5, 0.4833], ["C", 0.5, 0.8333, 0.4833], ["C", 0.5, 0.3333, 0.4833], ["C", 0.6667, 0.6667, 0.4833], ["C", 0.8333, 0.0, 0.4833], ["C", 0.6667, 0.1667, 0.4833], ["C", 0.8333, 0.5, 0.4833], ["C", 0.0, 0.8333, 0.4833], ["C", 0.0, 0.3333, 0.4833], ["Si", 0.1667, 0.6667, 0.4413], ["Si", 0.3333, 0.0, 0.4413], ["Si", 0.1667, 0.1667, 0.4413], ["Si", 0.3333, 0.5, 0.4413], ["Si", 0.5, 0.8333, 0.4413], ["Si", 0.5, 0.3333, 0.4413], ["Si", 0.6667, 0.6667, 0.4413], ["Si", 0.8333, 0.0, 0.4413], ["Si", 0.6667, 0.1667, 0.4413], ["Si", 0.8333, 0.5, 0.4413], ["Si", 0.0, 0.8333, 0.4413], ["Si", 0.0, 0.3333, 0.4413], ["C", 1.0, 0.5, 0.4274], ["C", 0.1667, 0.8333, 0.4274], ["C", 0.0, 0.0, 0.4274], ["C", 0.1667, 0.3333, 0.4274], ["C", 0.3333, 0.6667, 0.4274], ["C", 0.3333, 0.1667, 0.4274], ["C", 0.5, 0.5, 0.4274], ["C", 0.6667, 0.8333, 0.4274], ["C", 0.5, 1.0, 0.4274], ["C", 0.6667, 0.3333, 0.4274], ["C", 0.8333, 0.6667, 0.4274], ["C", 0.8333, 0.1667, 0.4274], ["Si", 1.0, 0.5, 0.3853], ["Si", 0.1667, 0.8333, 0.3853], ["Si", 0.0, 0.0, 0.3853], ["Si", 0.1667, 0.3333, 0.3853], ["Si", 0.3333, 0.6667, 0.3853], ["Si", 0.3333, 0.1667, 0.3853], ["Si", 0.5, 0.5, 0.3853], ["Si", 0.6667, 0.8333, 0.3853], ["Si", 0.5, 1.0, 0.3853], ["Si", 0.6667, 0.3333, 0.3853], ["Si", 0.8333, 0.6667, 0.3853], ["Si", 0.8333, 0.1667, 0.3853], ["C", 0.1667, 0.6667, 0.3713], ["C", 0.3333, 0.0, 0.3713], ["C", 0.1667, 0.1667, 0.3713], ["C", 0.3333, 0.5, 0.3713], ["C", 0.5, 0.8333, 0.3713], ["C", 0.5, 0.3333, 0.3713], ["C", 0.6667, 0.6667, 0.3713], ["C", 0.8333, 0.0, 0.3713], ["C", 0.6667, 0.1667, 0.3713], ["C", 0.8333, 0.5, 0.3713], ["C", 0.0, 0.8333, 0.3713], ["C", 0.0, 0.3333, 0.3713], ["H", 0.1667, 0.6667, 0.3475], ["H", 0.3333, 0.0, 0.3475], ["H", 0.1667, 0.1667, 0.3475], ["H", 0.3333, 0.5, 0.3475], ["H", 0.5, 0.8333, 0.3475], ["H", 0.5, 0.3333, 0.3475], ["H", 0.6667, 0.6667, 0.3475], ["H", 0.8333, 0.0, 0.3475], ["H", 0.6667, 0.1667, 0.3475], ["H", 0.8333, 0.5, 0.3475], ["H", 0.0, 0.8333, 0.3475], ["H", 0.0, 0.3333, 0.3475], ["Si", 0.0011, 0.5032, 0.9996], ["Si", 0.1674, 0.8345, 0.0005], ["Si", 0.9982, 0.0068, 0.9995], ["Si", 0.1697, 0.3381, 0.0006], ["Si", 0.333, 0.6671, 0.0009], ["Si", 0.3318, 0.1665, 0.9976], ["Si", 0.4976, 0.5017, 0.9992], ["Si", 0.6704, 0.8316, 0.0007], ["Si", 0.4971, 0.0022, 0.0003], ["Si", 0.6661, 0.3332, 0.9997], ["Si", 0.829, 0.6669, 0.999], ["Si", 0.8274, 0.1629, 0.0015], ["C", 0.167, 0.6676, 0.0146], ["C", 0.331, 0.0015, 0.0138], ["C", 0.1672, 0.1691, 0.0133], ["C", 0.3333, 0.5027, 0.0144], ["C", 0.5004, 0.8339, 0.0128], ["C", 0.4984, 0.3338, 0.0124], ["C", 0.6638, 0.664, 0.0147], ["C", 0.8329, 0.0005, 0.0152], ["C", 0.6644, 0.1676, 0.0149], ["C", 0.8339, 0.5013, 0.013], ["C", 0.9992, 0.8369, 0.012], ["C", 0.9983, 0.3337, 0.0128], ["Si", 0.1668, 0.6667, 0.0564], ["Si", 0.3329, 0.0007, 0.0558], ["Si", 0.1669, 0.1667, 0.0557], ["Si", 0.3336, 0.5007, 0.0564], ["Si", 0.5001, 0.8333, 0.0557], ["Si", 0.4996, 0.3333, 0.0552], ["Si", 0.6661, 0.6658, 0.0561], ["Si", 0.8335, 0.9999, 0.0566], ["Si", 0.6661, 0.1669, 0.0564], ["Si", 0.8333, 0.5001, 0.0556], ["Si", 0.9997, 0.8342, 0.0553], ["Si", 0.9996, 0.3336, 0.0557], ["C", 0.1667, 0.5, 0.0698], ["C", 0.3333, 0.8333, 0.0698], ["C", 0.1667, 1.0, 0.0698], ["C", 0.3333, 0.3333, 0.0698], ["C", 0.5, 0.6667, 0.0698], ["C", 0.5, 0.1667, 0.0698], ["C", 0.6667, 0.5, 0.0698], ["C", 0.8333, 0.8333, 0.0698], ["C", 0.6667, 1.0, 0.0698], ["C", 0.8333, 0.3333, 0.0698], ["C", 0.0, 0.6667, 0.0698], ["C", 0.0, 0.1667, 0.0698], ["Si", 0.1667, 0.5, 0.112], ["Si", 0.3333, 0.8333, 0.112], ["Si", 0.1667, 1.0, 0.112], ["Si", 0.3333, 0.3333, 0.112], ["Si", 0.5, 0.6667, 0.112], ["Si", 0.5, 0.1667, 0.112], ["Si", 0.6667, 0.5, 0.112], ["Si", 0.8333, 0.8333, 0.112], ["Si", 0.6667, 1.0, 0.112], ["Si", 0.8333, 0.3333, 0.112], ["Si", 0.0, 0.6667, 0.112], ["Si", 0.0, 0.1667, 0.112], ["C", 0.1667, 0.6667, 0.126], ["C", 0.3333, 0.0, 0.126], ["C", 0.1667, 0.1667, 0.126], ["C", 0.3333, 0.5, 0.126], ["C", 0.5, 0.8333, 0.126], ["C", 0.5, 0.3333, 0.126], ["C", 0.6667, 0.6667, 0.126], ["C", 0.8333, 0.0, 0.126], ["C", 0.6667, 0.1667, 0.126], ["C", 0.8333, 0.5, 0.126], ["C", 0.0, 0.8333, 0.126], ["C", 0.0, 0.3333, 0.126], ["Si", 0.1667, 0.6667, 0.1679], ["Si", 0.3333, 0.0, 0.1679], ["Si", 0.1667, 0.1667, 0.1679], ["Si", 0.3333, 0.5, 0.1679], ["Si", 0.5, 0.8333, 0.1679], ["Si", 0.5, 0.3333, 0.1679], ["Si", 0.6667, 0.6667, 0.1679], ["Si", 0.8333, 0.0, 0.1679], ["Si", 0.6667, 0.1667, 0.1679], ["Si", 0.8333, 0.5, 0.1679], ["Si", 0.0, 0.8333, 0.1679], ["Si", 0.0, 0.3333, 0.1679], ["C", 1.0, 0.5, 0.1818], ["C", 0.1667, 0.8333, 0.1818], ["C", 0.0, 0.0, 0.1818], ["C", 0.1667, 0.3333, 0.1818], ["C", 0.3333, 0.6667, 0.1818], ["C", 0.3333, 0.1667, 0.1818], ["C", 0.5, 0.5, 0.1818], ["C", 0.6667, 0.8333, 0.1818], ["C", 0.5, 1.0, 0.1818], ["C", 0.6667, 0.3333, 0.1818], ["C", 0.8333, 0.6667, 0.1818], ["C", 0.8333, 0.1667, 0.1818], ["Si", 1.0, 0.5, 0.2239], ["Si", 0.1667, 0.8333, 0.2239], ["Si", 0.0, 0.0, 0.2239], ["Si", 0.1667, 0.3333, 0.2239], ["Si", 0.3333, 0.6667, 0.2239], ["Si", 0.3333, 0.1667, 0.2239], ["Si", 0.5, 0.5, 0.2239], ["Si", 0.6667, 0.8333, 0.2239], ["Si", 0.5, 1.0, 0.2239], ["Si", 0.6667, 0.3333, 0.2239], ["Si", 0.8333, 0.6667, 0.2239], ["Si", 0.8333, 0.1667, 0.2239], ["C", 0.1667, 0.6667, 0.2379], ["C", 0.3333, 0.0, 0.2379], ["C", 0.1667, 0.1667, 0.2379], ["C", 0.3333, 0.5, 0.2379], ["C", 0.5, 0.8333, 0.2379], ["C", 0.5, 0.3333, 0.2379], ["C", 0.6667, 0.6667, 0.2379], ["C", 0.8333, 0.0, 0.2379], ["C", 0.6667, 0.1667, 0.2379], ["C", 0.8333, 0.5, 0.2379], ["C", 0.0, 0.8333, 0.2379], ["C", 0.0, 0.3333, 0.2379], ["H", 0.1667, 0.6667, 0.2617], ["H", 0.3333, 0.0, 0.2617], ["H", 0.1667, 0.1667, 0.2617], ["H", 0.3333, 0.5, 0.2617], ["H", 0.5, 0.8333, 0.2617], ["H", 0.5, 0.3333, 0.2617], ["H", 0.6667, 0.6667, 0.2617], ["H", 0.8333, 0.0, 0.2617], ["H", 0.6667, 0.1667, 0.2617], ["H", 0.8333, 0.5, 0.2617], ["H", 0.0, 0.8333, 0.2617], ["H", 0.0, 0.3333, 0.2617], ["Al", 0.4429, 0.779, 0.8478], ["O", 0.383, 0.3603, 0.8002], ["O", 0.0308, 0.3679, 0.724], ["Al", 0.1325, 0.2874, 0.8898], ["O", 0.5291, 0.9446, 0.8237], ["O", 0.7651, 0.3673, 0.7395], ["N", 0.5445, 0.1814, 0.8484], ["O", 0.4921, 0.9789, 0.6471], ["O", 0.3463, 0.5652, 0.7577], ["Al", 0.3408, 0.968, 0.7596], ["O", 0.1807, 0.6894, 0.9138], ["O", 0.2782, 0.9223, 0.844], ["Al", 0.7218, 0.4727, 0.7644], ["Al", 0.7046, 0.3431, 0.8314], ["Al", 0.4626, 0.2635, 0.78], ["Al", 0.7268, 0.9984, 0.8379], ["O", 0.2377, 0.466, 0.9081], ["N", 0.669, 0.349, 0.6461], ["O", 0.4737, 0.4945, 0.8582], ["Al", 0.8144, 0.9843, 0.9408], ["Al", 0.819, 0.777, 0.7936], ["Si", 0.9418, 0.4529, 0.7267], ["Al", 0.324, 0.8215, 0.6676], ["N", 0.9601, 0.2021, 0.9133], ["O", 0.7249, 0.4829, 0.8555], ["O", 0.4968, 0.0135, 0.9646], ["Al", 0.3276, 0.5014, 0.6671], ["O", 0.3936, 0.645, 0.8173], ["O", 0.1785, 0.8129, 0.6432], ["O", 0.8159, 0.6626, 0.9636], ["O", 0.6427, 0.3537, 0.795], ["O", 0.6223, 0.6422, 0.796], ["O", 0.0284, 0.5834, 0.7491], ["Al", 0.6669, 0.3774, 0.9271], ["O", 0.9433, 0.4354, 0.8895], ["O", 0.172, 0.3336, 0.6455], ["O", 0.1448, 0.7707, 0.6934], ["Si", 0.1681, 0.673, 0.9494], ["O", 0.1372, 0.417, 0.7959], ["Al", 0.5956, 0.2411, 0.7187], ["O", 0.0892, 0.1385, 0.8001], ["N", 0.7439, 0.5558, 0.9092], ["O", 0.0113, 0.021, 0.6485], ["O", 0.3118, 0.6539, 0.9618], ["O", 0.889, 0.4099, 0.8266], ["O", 0.2645, 0.3323, 0.6933], ["O", 0.3793, 0.8267, 0.7549], ["Al", 0.2088, 0.3033, 0.7851], ["O", 0.5983, 0.7408, 0.7338], ["Al", 0.5855, 0.4682, 0.8812], ["Al", 0.0356, 0.7208, 0.7726], ["O", 0.9029, 0.4872, 0.6929], ["Al", 0.8774, 0.5671, 0.8803], ["N", 0.8585, 0.9326, 0.7656], ["Si", 0.8474, 0.2466, 0.8945], ["O", 0.804, 0.8552, 0.9135], ["O", 0.792, 0.1432, 0.8648], ["O", 0.3165, 0.5828, 0.7025], ["Al", 0.428, 0.7451, 0.7259], ["O", 0.184, 0.3496, 0.9642], ["O", 0.841, 0.6558, 0.7658], ["N", 0.4827, 0.4998, 0.6489], ["Al", 0.8058, 0.328, 0.666], ["Al", 0.7205, 0.6869, 0.9339], ["O", 0.4846, 0.5104, 0.9631], ["O", 0.3886, 0.0688, 0.7957], ["Al", 0.6308, 0.8336, 0.8988], ["O", 0.9896, 0.0363, 0.9623], ["O", 0.0272, 0.5281, 0.9628], ["Al", 0.5135, 0.3533, 0.6605], ["Al", 0.2619, 0.614, 0.789], ["Al", 0.2163, 0.4189, 0.7248], ["Al", 0.1454, 0.5327, 0.8841], ["N", 0.6864, 0.226, 0.9101], ["O", 0.8295, 0.9179, 0.8212], ["O", 0.6599, 0.9761, 0.9227], ["O", 0.7725, 0.9691, 0.6958], ["O", 0.1772, 0.8159, 0.964], ["O", 0.2381, 0.2864, 0.7469], ["Al", 0.2637, 0.8387, 0.8839], ["Al", 0.331, 0.2287, 0.7197], ["O", 0.1905, 0.0723, 0.699], ["O", 0.3342, 0.19, 0.6459], ["O", 0.9094, 0.8396, 0.7044], ["O", 0.6972, 0.8324, 0.9653], ["O", 0.8163, 0.1773, 0.6474], ["Si", 0.4382, 0.0353, 0.828], ["Al", 0.1791, 0.178, 0.6669], ["O", 0.3221, 0.661, 0.6469], ["O", 0.9876, 0.7888, 0.8073], ["O", 0.5516, 0.445, 0.7521], ["O", 0.46, 0.9034, 0.8813], ["Al", 0.7886, 0.8817, 0.7287], ["O", 0.258, 0.6803, 0.8617], ["Al", 0.8477, 0.8862, 0.67], ["O", 0.3206, 0.16, 0.9616], ["Al", 0.336, 0.163, 0.9227], ["O", 0.1484, 0.8839, 0.7504], ["O", 0.5362, 0.6596, 0.9166], ["O", 0.502, 0.3117, 0.698], ["Al", 0.1084, 0.7713, 0.831], ["O", 0.4923, 0.3227, 0.9097], ["O", 0.6682, 0.3187, 0.9634], ["Al", 0.085, 0.2005, 0.9414], ["Al", 0.5321, 0.5965, 0.7601], ["Si", 0.9173, 0.0443, 0.7949], ["O", 0.9879, 0.5003, 0.6442], ["O", 0.4672, 0.8709, 0.6952], ["Al", 0.3757, 0.5451, 0.9373], ["O", 0.6248, 0.8267, 0.8597], ["O", 0.0408, 0.7195, 0.8678], ["O", 0.6838, 0.1825, 0.6936], ["O", 0.3413, 0.025, 0.9026], ["Al", 0.4742, 0.5325, 0.8215], ["Al", 0.0046, 0.6518, 0.6667], ["Al", 0.0971, 0.8901, 0.7126], ["O", 0.1033, 0.3628, 0.8577], ["Al", 0.993, 0.3305, 0.8236], ["O", 0.8754, 0.6991, 0.6486], ["Al", 0.6517, 0.1121, 0.9439], ["Al", 0.5258, 0.0972, 0.8853], ["N", 0.4322, 0.1546, 0.7436], ["Al", 0.6415, 0.008, 0.677], ["O", 0.8572, 0.1508, 0.8087], ["O", 0.1952, 0.1923, 0.9118], ["O", 0.8071, 0.1386, 0.9652], ["O", 0.6952, 0.8529, 0.6468], ["O", 0.1634, 0.7036, 0.7993]]}, "structure_after_r2scan": {"lattice_angstrom": [[9.228, 5.328, 0.0], [-9.228, 5.328, 0.0], [0.0, 0.0, 44.981]], "sites_fractional": [["Si", 0.9994, 0.5007, 0.6075], ["Si", 0.1703, 0.832, 0.6076], ["Si", 0.0024, 0.0034, 0.6096], ["Si", 0.1661, 0.3339, 0.6088], ["Si", 0.3311, 0.664, 0.609], ["Si", 0.335, 0.1699, 0.6086], ["Si", 0.4986, 0.5026, 0.6115], ["Si", 0.6704, 0.835, 0.6102], ["Si", 0.501, 0.9984, 0.61], ["Si", 0.6675, 0.3363, 0.6091], ["Si", 0.839, 0.6698, 0.6113], ["Si", 0.8309, 0.1682, 0.6102], ["C", 0.1675, 0.6655, 0.5939], ["C", 0.3359, 0.0021, 0.5959], ["C", 0.1668, 0.1672, 0.5954], ["C", 0.3326, 0.5004, 0.5953], ["C", 0.5011, 0.8317, 0.5961], ["C", 0.5001, 0.3361, 0.5952], ["C", 0.67, 0.6679, 0.5972], ["C", 0.8355, 0.0029, 0.5962], ["C", 0.6655, 0.166, 0.5955], ["C", 0.8347, 0.5038, 0.5948], ["C", 0.0029, 0.8365, 0.5961], ["C", 0.9989, 0.3325, 0.5956], ["Si", 0.1668, 0.6659, 0.5527], ["Si", 0.3344, 0.0008, 0.5534], ["Si", 0.1664, 0.1665, 0.5532], ["Si", 0.3333, 0.5002, 0.5534], ["Si", 0.5004, 0.8328, 0.5537], ["Si", 0.5001, 0.3341, 0.5535], ["Si", 0.6673, 0.6663, 0.5542], ["Si", 0.8337, 0.0007, 0.5537], ["Si", 0.6661, 0.1661, 0.5536], ["Si", 0.8332, 0.5012, 0.5533], ["Si", 0.0, 0.8337, 0.5536], ["Si", 0.9995, 0.3329, 0.5534], ["C", 0.1667, 0.5, 0.5394], ["C", 0.3333, 0.8333, 0.5394], ["C", 0.1667, 1.0, 0.5394], ["C", 0.3333, 0.3333, 0.5394], ["C", 0.5, 0.6667, 0.5394], ["C", 0.5, 0.1667, 0.5394], ["C", 0.6667, 0.5, 0.5394], ["C", 0.8333, 0.8333, 0.5394], ["C", 0.6667, 1.0, 0.5394], ["C", 0.8333, 0.3333, 0.5394], ["C", 0.0, 0.6667, 0.5394], ["C", 0.0, 0.1667, 0.5394], ["Si", 0.1667, 0.5, 0.4973], ["Si", 0.3333, 0.8333, 0.4973], ["Si", 0.1667, 1.0, 0.4973], ["Si", 0.3333, 0.3333, 0.4973], ["Si", 0.5, 0.6667, 0.4973], ["Si", 0.5, 0.1667, 0.4973], ["Si", 0.6667, 0.5, 0.4973], ["Si", 0.8333, 0.8333, 0.4973], ["Si", 0.6667, 1.0, 0.4973], ["Si", 0.8333, 0.3333, 0.4973], ["Si", 0.0, 0.6667, 0.4973], ["Si", 0.0, 0.1667, 0.4973], ["C", 0.1667, 0.6667, 0.4833], ["C", 0.3333, 0.0, 0.4833], ["C", 0.1667, 0.1667, 0.4833], ["C", 0.3333, 0.5, 0.4833], ["C", 0.5, 0.8333, 0.4833], ["C", 0.5, 0.3333, 0.4833], ["C", 0.6667, 0.6667, 0.4833], ["C", 0.8333, 0.0, 0.4833], ["C", 0.6667, 0.1667, 0.4833], ["C", 0.8333, 0.5, 0.4833], ["C", 0.0, 0.8333, 0.4833], ["C", 0.0, 0.3333, 0.4833], ["Si", 0.1667, 0.6667, 0.4413], ["Si", 0.3333, 0.0, 0.4413], ["Si", 0.1667, 0.1667, 0.4413], ["Si", 0.3333, 0.5, 0.4413], ["Si", 0.5, 0.8333, 0.4413], ["Si", 0.5, 0.3333, 0.4413], ["Si", 0.6667, 0.6667, 0.4413], ["Si", 0.8333, 0.0, 0.4413], ["Si", 0.6667, 0.1667, 0.4413], ["Si", 0.8333, 0.5, 0.4413], ["Si", 0.0, 0.8333, 0.4413], ["Si", 0.0, 0.3333, 0.4413], ["C", 1.0, 0.5, 0.4274], ["C", 0.1667, 0.8333, 0.4274], ["C", 0.0, 0.0, 0.4274], ["C", 0.1667, 0.3333, 0.4274], ["C", 0.3333, 0.6667, 0.4274], ["C", 0.3333, 0.1667, 0.4274], ["C", 0.5, 0.5, 0.4274], ["C", 0.6667, 0.8333, 0.4274], ["C", 0.5, 1.0, 0.4274], ["C", 0.6667, 0.3333, 0.4274], ["C", 0.8333, 0.6667, 0.4274], ["C", 0.8333, 0.1667, 0.4274], ["Si", 1.0, 0.5, 0.3853], ["Si", 0.1667, 0.8333, 0.3853], ["Si", 0.0, 0.0, 0.3853], ["Si", 0.1667, 0.3333, 0.3853], ["Si", 0.3333, 0.6667, 0.3853], ["Si", 0.3333, 0.1667, 0.3853], ["Si", 0.5, 0.5, 0.3853], ["Si", 0.6667, 0.8333, 0.3853], ["Si", 0.5, 1.0, 0.3853], ["Si", 0.6667, 0.3333, 0.3853], ["Si", 0.8333, 0.6667, 0.3853], ["Si", 0.8333, 0.1667, 0.3853], ["C", 0.1667, 0.6667, 0.3713], ["C", 0.3333, 0.0, 0.3713], ["C", 0.1667, 0.1667, 0.3713], ["C", 0.3333, 0.5, 0.3713], ["C", 0.5, 0.8333, 0.3713], ["C", 0.5, 0.3333, 0.3713], ["C", 0.6667, 0.6667, 0.3713], ["C", 0.8333, 0.0, 0.3713], ["C", 0.6667, 0.1667, 0.3713], ["C", 0.8333, 0.5, 0.3713], ["C", 0.0, 0.8333, 0.3713], ["C", 0.0, 0.3333, 0.3713], ["H", 0.1667, 0.6667, 0.3475], ["H", 0.3333, 0.0, 0.3475], ["H", 0.1667, 0.1667, 0.3475], ["H", 0.3333, 0.5, 0.3475], ["H", 0.5, 0.8333, 0.3475], ["H", 0.5, 0.3333, 0.3475], ["H", 0.6667, 0.6667, 0.3475], ["H", 0.8333, 0.0, 0.3475], ["H", 0.6667, 0.1667, 0.3475], ["H", 0.8333, 0.5, 0.3475], ["H", 0.0, 0.8333, 0.3475], ["H", 0.0, 0.3333, 0.3475], ["Si", 0.9999, 0.5006, 0.9997], ["Si", 0.1667, 0.8319, 0.0003], ["Si", 0.9972, 0.0033, 0.9996], ["Si", 0.1693, 0.3352, 0.0004], ["Si", 0.3322, 0.6646, 0.0011], ["Si", 0.3307, 0.1631, 0.9976], ["Si", 0.4977, 0.4994, 0.9993], ["Si", 0.6698, 0.8299, 0.0006], ["Si", 0.4964, 0.9996, 0.0003], ["Si", 0.6658, 0.3303, 0.9997], ["Si", 0.8276, 0.6643, 0.9986], ["Si", 0.8274, 0.1606, 0.0015], ["C", 0.1663, 0.6655, 0.0146], ["C", 0.3302, 0.9988, 0.0138], ["C", 0.1666, 0.1665, 0.0132], ["C", 0.3326, 0.5002, 0.0144], ["C", 0.4998, 0.8318, 0.0128], ["C", 0.498, 0.3312, 0.0122], ["C", 0.6635, 0.6624, 0.0147], ["C", 0.8326, 0.9985, 0.0152], ["C", 0.6643, 0.1653, 0.0149], ["C", 0.8329, 0.4992, 0.0129], ["C", 0.9986, 0.8341, 0.0118], ["C", 0.9984, 0.3318, 0.0126], ["Si", 0.1667, 0.6664, 0.0563], ["Si", 0.3326, 0.0002, 0.0557], ["Si", 0.1668, 0.1663, 0.0555], ["Si", 0.3335, 0.5002, 0.0562], ["Si", 0.4999, 0.8328, 0.0556], ["Si", 0.4995, 0.3328, 0.0551], ["Si", 0.6659, 0.6655, 0.056], ["Si", 0.8334, 0.9995, 0.0564], ["Si", 0.6661, 0.1665, 0.0562], ["Si", 0.8331, 0.4998, 0.0554], ["Si", 0.9996, 0.8338, 0.0551], ["Si", 0.9995, 0.3331, 0.0556], ["C", 0.1667, 0.5, 0.0698], ["C", 0.3333, 0.8333, 0.0698], ["C", 0.1667, 1.0, 0.0698], ["C", 0.3333, 0.3333, 0.0698], ["C", 0.5, 0.6667, 0.0698], ["C", 0.5, 0.1667, 0.0698], ["C", 0.6667, 0.5, 0.0698], ["C", 0.8333, 0.8333, 0.0698], ["C", 0.6667, 1.0, 0.0698], ["C", 0.8333, 0.3333, 0.0698], ["C", 0.0, 0.6667, 0.0698], ["C", 0.0, 0.1667, 0.0698], ["Si", 0.1667, 0.5, 0.112], ["Si", 0.3333, 0.8333, 0.112], ["Si", 0.1667, 1.0, 0.112], ["Si", 0.3333, 0.3333, 0.112], ["Si", 0.5, 0.6667, 0.112], ["Si", 0.5, 0.1667, 0.112], ["Si", 0.6667, 0.5, 0.112], ["Si", 0.8333, 0.8333, 0.112], ["Si", 0.6667, 1.0, 0.112], ["Si", 0.8333, 0.3333, 0.112], ["Si", 0.0, 0.6667, 0.112], ["Si", 0.0, 0.1667, 0.112], ["C", 0.1667, 0.6667, 0.126], ["C", 0.3333, 0.0, 0.126], ["C", 0.1667, 0.1667, 0.126], ["C", 0.3333, 0.5, 0.126], ["C", 0.5, 0.8333, 0.126], ["C", 0.5, 0.3333, 0.126], ["C", 0.6667, 0.6667, 0.126], ["C", 0.8333, 0.0, 0.126], ["C", 0.6667, 0.1667, 0.126], ["C", 0.8333, 0.5, 0.126], ["C", 0.0, 0.8333, 0.126], ["C", 0.0, 0.3333, 0.126], ["Si", 0.1667, 0.6667, 0.1679], ["Si", 0.3333, 0.0, 0.1679], ["Si", 0.1667, 0.1667, 0.1679], ["Si", 0.3333, 0.5, 0.1679], ["Si", 0.5, 0.8333, 0.1679], ["Si", 0.5, 0.3333, 0.1679], ["Si", 0.6667, 0.6667, 0.1679], ["Si", 0.8333, 0.0, 0.1679], ["Si", 0.6667, 0.1667, 0.1679], ["Si", 0.8333, 0.5, 0.1679], ["Si", 0.0, 0.8333, 0.1679], ["Si", 0.0, 0.3333, 0.1679], ["C", 1.0, 0.5, 0.1818], ["C", 0.1667, 0.8333, 0.1818], ["C", 0.0, 0.0, 0.1818], ["C", 0.1667, 0.3333, 0.1818], ["C", 0.3333, 0.6667, 0.1818], ["C", 0.3333, 0.1667, 0.1818], ["C", 0.5, 0.5, 0.1818], ["C", 0.6667, 0.8333, 0.1818], ["C", 0.5, 1.0, 0.1818], ["C", 0.6667, 0.3333, 0.1818], ["C", 0.8333, 0.6667, 0.1818], ["C", 0.8333, 0.1667, 0.1818], ["Si", 1.0, 0.5, 0.2239], ["Si", 0.1667, 0.8333, 0.2239], ["Si", 0.0, 0.0, 0.2239], ["Si", 0.1667, 0.3333, 0.2239], ["Si", 0.3333, 0.6667, 0.2239], ["Si", 0.3333, 0.1667, 0.2239], ["Si", 0.5, 0.5, 0.2239], ["Si", 0.6667, 0.8333, 0.2239], ["Si", 0.5, 1.0, 0.2239], ["Si", 0.6667, 0.3333, 0.2239], ["Si", 0.8333, 0.6667, 0.2239], ["Si", 0.8333, 0.1667, 0.2239], ["C", 0.1667, 0.6667, 0.2379], ["C", 0.3333, 0.0, 0.2379], ["C", 0.1667, 0.1667, 0.2379], ["C", 0.3333, 0.5, 0.2379], ["C", 0.5, 0.8333, 0.2379], ["C", 0.5, 0.3333, 0.2379], ["C", 0.6667, 0.6667, 0.2379], ["C", 0.8333, 0.0, 0.2379], ["C", 0.6667, 0.1667, 0.2379], ["C", 0.8333, 0.5, 0.2379], ["C", 0.0, 0.8333, 0.2379], ["C", 0.0, 0.3333, 0.2379], ["H", 0.1667, 0.6667, 0.2617], ["H", 0.3333, 0.0, 0.2617], ["H", 0.1667, 0.1667, 0.2617], ["H", 0.3333, 0.5, 0.2617], ["H", 0.5, 0.8333, 0.2617], ["H", 0.5, 0.3333, 0.2617], ["H", 0.6667, 0.6667, 0.2617], ["H", 0.8333, 0.0, 0.2617], ["H", 0.6667, 0.1667, 0.2617], ["H", 0.8333, 0.5, 0.2617], ["H", 0.0, 0.8333, 0.2617], ["H", 0.0, 0.3333, 0.2617], ["Al", 0.4414, 0.7587, 0.8474], ["O", 0.3784, 0.3404, 0.8001], ["O", 0.0259, 0.3497, 0.7237], ["Al", 0.1303, 0.2737, 0.8897], ["O", 0.5259, 0.9248, 0.8237], ["O", 0.7611, 0.3499, 0.739], ["N", 0.5416, 0.1626, 0.8482], ["O", 0.4908, 0.9718, 0.6467], ["O", 0.3409, 0.5474, 0.758], ["Al", 0.3378, 0.9514, 0.7591], ["O", 0.1787, 0.679, 0.9139], ["O", 0.2772, 0.9032, 0.8442], ["Al", 0.7172, 0.4548, 0.7641], ["Al", 0.7001, 0.3248, 0.8311], ["Al", 0.4585, 0.2446, 0.7797], ["Al", 0.7248, 0.9795, 0.8383], ["O", 0.2329, 0.4523, 0.9081], ["N", 0.6669, 0.3423, 0.6463], ["O", 0.4677, 0.4751, 0.8581], ["Al", 0.8145, 0.979, 0.9401], ["Al", 0.815, 0.7572, 0.7933], ["Si", 0.9377, 0.4356, 0.7265], ["Al", 0.3228, 0.8127, 0.6668], ["N", 0.9587, 0.1889, 0.9136], ["O", 0.7197, 0.4637, 0.8555], ["O", 0.4958, 0.0097, 0.9646], ["Al", 0.3243, 0.4911, 0.6668], ["O", 0.3889, 0.6239, 0.8174], ["O", 0.1787, 0.8108, 0.6434], ["O", 0.8123, 0.6576, 0.9633], ["O", 0.6382, 0.335, 0.7946], ["O", 0.6179, 0.6228, 0.7957], ["O", 0.026, 0.5654, 0.749], ["Al", 0.6653, 0.3693, 0.9271], ["O", 0.9408, 0.4221, 0.8896], ["O", 0.1706, 0.328, 0.6456], ["O", 0.1405, 0.7569, 0.6934], ["Si", 0.1663, 0.6674, 0.9495], ["O", 0.1312, 0.3949, 0.7961], ["Al", 0.59, 0.2231, 0.7184], ["O", 0.0852, 0.1171, 0.7995], ["N", 0.739, 0.546, 0.9087], ["O", 0.0089, 0.014, 0.6483], ["O", 0.3089, 0.6483, 0.962], ["O", 0.8839, 0.3904, 0.8261], ["O", 0.2622, 0.3189, 0.6933], ["O", 0.3813, 0.8163, 0.7533], ["Al", 0.204, 0.2827, 0.785], ["O", 0.5936, 0.7229, 0.7332], ["Al", 0.582, 0.4532, 0.8809], ["Al", 0.0328, 0.7028, 0.7724], ["O", 0.8998, 0.4724, 0.6928], ["Al", 0.872, 0.5521, 0.8802], ["N", 0.8522, 0.9127, 0.7656], ["Si", 0.8449, 0.2323, 0.8948], ["O", 0.7956, 0.8456, 0.9132], ["O", 0.7867, 0.1241, 0.8656], ["O", 0.3122, 0.568, 0.7025], ["Al", 0.4262, 0.7319, 0.7249], ["O", 0.1867, 0.3453, 0.9637], ["O", 0.838, 0.6373, 0.7655], ["N", 0.4813, 0.4926, 0.6491], ["Al", 0.798, 0.3137, 0.6664], ["Al", 0.714, 0.6784, 0.9335], ["O", 0.4851, 0.5063, 0.9631], ["O", 0.3864, 0.0497, 0.7955], ["Al", 0.6193, 0.8259, 0.8991], ["O", 0.9891, 0.0303, 0.9624], ["O", 0.0245, 0.5241, 0.9628], ["Al", 0.511, 0.3451, 0.6608], ["Al", 0.255, 0.5897, 0.7896], ["Al", 0.2129, 0.4035, 0.7247], ["Al", 0.1412, 0.5193, 0.8843], ["N", 0.6865, 0.2187, 0.9099], ["O", 0.8261, 0.8977, 0.8212], ["O", 0.6589, 0.9725, 0.9229], ["O", 0.7709, 0.9537, 0.6959], ["O", 0.1762, 0.8114, 0.9638], ["O", 0.2339, 0.2697, 0.7467], ["Al", 0.2678, 0.8252, 0.8842], ["Al", 0.3279, 0.2138, 0.7195], ["O", 0.1869, 0.0581, 0.6987], ["O", 0.3318, 0.1835, 0.6458], ["O", 0.9068, 0.8238, 0.7042], ["O", 0.6972, 0.8302, 0.9653], ["O", 0.817, 0.1726, 0.6469], ["Si", 0.4364, 0.0167, 0.8278], ["Al", 0.176, 0.1672, 0.6669], ["O", 0.3198, 0.6539, 0.6465], ["O", 0.9854, 0.7707, 0.8069], ["O", 0.5478, 0.4286, 0.7518], ["O", 0.4634, 0.8872, 0.8822], ["Al", 0.7847, 0.8636, 0.7285], ["O", 0.2597, 0.6652, 0.8623], ["Al", 0.8454, 0.8703, 0.6695], ["O", 0.3168, 0.1528, 0.9615], ["Al", 0.3343, 0.1492, 0.9226], ["O", 0.1449, 0.8671, 0.7504], ["O", 0.5276, 0.652, 0.917], ["O", 0.498, 0.2957, 0.6978], ["Al", 0.106, 0.7535, 0.8308], ["O", 0.4901, 0.3092, 0.9097], ["O", 0.6686, 0.3121, 0.9634], ["Al", 0.0883, 0.1926, 0.9415], ["Al", 0.5274, 0.5794, 0.7597], ["Si", 0.9129, 0.0236, 0.7949], ["O", 0.9887, 0.5, 0.6438], ["O", 0.4655, 0.8553, 0.694], ["Al", 0.3694, 0.5335, 0.938], ["O", 0.6221, 0.8088, 0.8597], ["O", 0.0363, 0.6992, 0.8671], ["O", 0.6778, 0.1649, 0.6931], ["O", 0.3424, 0.0115, 0.9025], ["Al", 0.4707, 0.5124, 0.8213], ["Al", 0.0007, 0.6432, 0.6669], ["Al", 0.0944, 0.8766, 0.7126], ["O", 0.0971, 0.3451, 0.8577], ["Al", 0.9877, 0.3112, 0.8238], ["O", 0.8716, 0.6973, 0.6489], ["Al", 0.652, 0.1082, 0.9445], ["Al", 0.5282, 0.0831, 0.8855], ["N", 0.4271, 0.1376, 0.7433], ["Al", 0.6403, 0.9907, 0.676], ["O", 0.8542, 0.1303, 0.8093], ["O", 0.1932, 0.1782, 0.9114], ["O", 0.8071, 0.135, 0.9652], ["O", 0.693, 0.8518, 0.6467], ["O", 0.1619, 0.6852, 0.7991]]}, "definitions": "The barrier for holes is the channel's valence edge less the insulator's, and that for electrons is the insulator's conduction edge less the channel's. By our own rule, the glass's valence edge passes over one filled level for every 20 anions, which in oxides usually puts it 0.2 to 0.7 eV under the highest, and with nitrogen can put it further. Its conduction edge passes over up to as many empty levels that are spread over fewer than ten atoms.", "notes_on_the_results": {"known_limit": "Against 12 measured cases on GaN and SiC, ten of this method's conduction edges were within about 0.8 eV, as often high as low. MgO's was about 3 eV too low, and that of an oxide of Al and Ti 1.5 eV too high. So a change in the barrier for electrons between insulators was no better than predicting none. "}, "run_times": ["r²SCAN and HSE06 on the channel's crystal (8 atoms): 8 s on 16 vCPUs (Intel Xeon).", "melt, quench and vibrations of the glass with PET-MAD, 6 runs (124 atoms): 2,139 to 3,249 s each on 4 vCPUs (AMD EPYC).", "r²SCAN relaxation of the glass in the DFT code, 6 runs (124 atoms): 115 to 525 s each on 16 vCPUs (AMD EPYC, Intel Xeon).", "levels of the glass in the DFT code, once with HSE06 and twice with dielectric-dependent PBE0, 6 runs (124 atoms): 134 to 297 s each on 16 vCPUs (AMD EPYC).", "melt and quench of the insulator on the channel with PET-MAD, 10 runs (296 atoms): 666 to 1,850 s each on 16 vCPUs (AMD EPYC, Intel Xeon).", "r²SCAN relaxation of the stack in the DFT code, 10 runs (392 atoms): 153 to 398 s each on 16 vCPUs (AMD EPYC, Intel Xeon)."]}